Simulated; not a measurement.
{"material": "amorphous Si₆₅Al₃₀Ca₅ oxynitride with 52% N", "nominal_atomic_percent": {"Al": 12.35, "Ca": 2.06, "N": 30.59, "O": 28.24, "Si": 26.76}, "how_its_cells_were_made": "The learned potential PET-MAD-S 1.6 cooled 6 melts of about 99 atoms (starting temperature 3900 to 4400 K) at 86 to 97 K/ps, with its pressure corrected to DFT's, to 45% of their starting temperature, and then to 300 K in a few ps. VASP, in r²SCAN+rVV10 without spin, then relaxed each glass's atoms and volume at 0 K. Springs kept the hot anions from pairing. So fast a quench leaves more disorder than a real glass has, and the composition may really crystallise or unmix.", "cell": "Number 3 of 6. One cell's values scatter about the glass's.", "atoms_in_the_cell": {"Al": 12, "Ca": 2, "N": 30, "O": 29, "Si": 27}, "structure": {"method": "A learned potential's quench, last relaxed in r²SCAN+rVV10 by our DFT code.", "cubic_cell_side_angstrom": 10.579, "positions_angstrom": {"Al": [[8.69, 9.94, 7.86], [7.18, 8.28, 4.0], [5.61, 4.14, 0.23], [2.44, 10.42, 0.22], [10.34, 0.81, 0.95], [9.75, 2.13, 3.74], [6.17, 3.58, 3.15], [7.85, 8.13, 10.21], [6.34, 6.11, 6.15], [0.37, 6.27, 0.86], [3.59, 9.96, 8.02], [7.74, 4.54, 8.44]], "Ca": [[0.86, 3.32, 0.02], [4.93, 9.8, 1.0]], "N": [[1.68, 9.95, 7.6], [3.24, 6.36, 2.71], [7.25, 7.79, 6.0], [6.98, 10.38, 7.4], [8.9, 8.45, 3.44], [0.45, 4.0, 6.45], [8.74, 1.51, 0.17], [6.59, 0.51, 2.13], [4.97, 5.73, 0.82], [1.08, 7.88, 3.67], [1.75, 2.07, 7.85], [4.64, 9.04, 6.68], [3.09, 2.05, 5.77], [3.1, 2.26, 3.15], [9.34, 3.5, 8.75], [6.16, 5.28, 7.75], [9.02, 5.72, 7.56], [8.24, 9.46, 0.77], [0.62, 1.93, 4.82], [8.57, 8.28, 8.55], [4.54, 1.07, 8.05], [9.73, 0.78, 8.13], [0.99, 0.71, 10.16], [2.08, 6.29, 0.14], [5.74, 2.09, 4.28], [5.98, 7.3, 2.88], [9.67, 6.13, 4.58], [7.73, 4.5, 2.49], [0.34, 2.02, 2.24], [10.15, 8.23, 6.25]], "O": [[4.97, 4.68, 3.71], [4.67, 3.74, 9.48], [7.19, 5.08, 4.99], [1.65, 5.27, 4.65], [2.95, 3.94, 1.07], [2.32, 7.75, 6.16], [6.04, 8.1, 0.05], [3.5, 1.25, 0.73], [3.91, 3.79, 7.19], [2.69, 9.32, 1.65], [7.22, 2.18, 8.5], [3.52, 9.6, 9.72], [0.76, 5.48, 2.34], [5.32, 3.03, 1.59], [7.3, 4.3, 10.33], [1.17, 7.4, 8.38], [3.59, 8.75, 4.07], [7.67, 6.54, 0.76], [8.29, 1.31, 4.09], [1.85, 10.56, 3.77], [4.69, 6.73, 5.21], [10.01, 7.66, 0.93], [1.01, 4.93, 8.83], [6.36, 0.35, 10.04], [9.54, 3.84, 4.24], [6.49, 9.89, 4.67], [9.77, 4.98, 0.46], [3.52, 6.0, 8.42], [10.54, 10.0, 1.97]], "Si": [[6.29, 9.31, 6.34], [9.42, 8.87, 1.83], [1.51, 1.53, 3.42], [4.61, 4.78, 8.24], [3.49, 2.22, 7.44], [3.76, 8.14, 5.57], [4.73, 6.26, 3.54], [8.82, 1.95, 9.07], [10.28, 4.57, 7.87], [8.43, 5.07, 3.98], [0.87, 0.66, 8.45], [7.52, 0.42, 0.72], [6.07, 6.94, 1.18], [6.8, 0.8, 3.74], [8.25, 4.97, 0.93], [1.36, 2.51, 6.19], [3.29, 5.62, 1.14], [10.11, 7.82, 4.48], [2.21, 9.13, 3.19], [4.09, 2.21, 4.49], [6.17, 0.9, 8.47], [1.15, 8.42, 7.1], [2.04, 6.21, 9.04], [3.7, 2.56, 1.6], [0.14, 4.81, 5.03], [8.83, 7.37, 7.15], [1.68, 6.28, 3.37]]}}, "density": {"method": "The volume that VASP's r²SCAN+rVV10 gave after the learned potential's quench.", "known_error": "It was 4% from the measured density (root mean square) in 45 oxide glasses and dense films.", "g_per_cm3": 2.87}, "thermal_conductivity": {"method": "Calculated by the harmonic theory of Allen and Feldman, in r²SCAN+rVV10 without spin, by our plane-wave PAW DFT code. That relaxed the cell's atoms again at its volume, to 0.003 eV/Å, and found its force constants by perturbation theory, at 500 eV and Γ. They were interpolated to 4×4×4 wavevectors, with the long-ranged forces of the Born charges. A mode's diffusivity sums its couplings to the others by the heat flux, and we gave that sum's delta function a Gaussian's standard deviation of 1.6 meV, which is four spacings of the lower half of the modes. The modes have Bose–Einstein statistics, and the structure is frozen at every temperature. Anharmonicity, the long free paths of sound waves, any electrons' heat and a film's interfaces are left out.", "known_error": "It usually reads low, and it failed its check on films. For about 55 bulk oxide glasses at room temperature, it gave a median 0.8 of the measured value, and 0.65 to 1.1 for eight in ten. About a quarter of those were measured as diffusivities, which we multiplied by our own heat capacities. For 19 oxide and nitride films the median was 0.8 too, but that range was 0.5 to 1.6, and it predicted the changes between one laboratory's films no better than assuming none. In–Zn and In–Ga–Zn oxides read 0.45 to 0.75, and no oxide of Hf or Zr could be checked. Other temperatures are nearly unchecked, and the cold values can be much lower still, as Si₃N₄'s was at 100 K.", "at_300_k_w_per_m_k": 1.24, "along_x_y_and_z_at_300_k_w_per_m_k": [1.44, 1.05, 1.22], "by_temperature_w_per_m_k": {"100 K": 0.492, "150 K": 0.766, "200 K": 0.972, "250 K": 1.12, "300 K": 1.24, "400 K": 1.39, "500 K": 1.48, "600 K": 1.54}}, "dielectric_response": {"method": "Perturbation theory in r²SCAN+rVV10 by our DFT code, on a shifted 2×2×2 mesh, with the ions' part from the harmonic modes at Γ. One soft mode can dominate that part in a cell.", "known_error": "These weren't themselves checked against measurements. In 356 oxide cells both constants were a median 2% above those of a method in VASP, whose static constant erred by about 25% against measured oxides. That one was 1.6 to 1.8 times too high for five of nine films with much La or Zr, and only 0.4 to 0.6 of the four highest measured constants, those of Nb₂O₅, SrTa₂O₆, LaLuO₃ and a bismuth borate.", "electronic_dielectric_constant": 3.31, "static_dielectric_constant": 7.83, "mean_born_charges_e": {"Al": 2.71, "Ca": 2.5, "N": -2.29, "O": -1.92, "Si": 3.22}}, "run_times": ["r²SCAN+rVV10 relaxation, perturbation theory with a field and Allen–Feldman sums in our DFT code (100 atoms): 391 s on 16 vCPUs (AMD EPYC)."]}